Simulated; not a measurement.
{"formula": "Y4C7", "space_group": "P2_1/c", "property": "vacancy", "of": {"defect": "Y vacancy", "site": ["Y", "4e", 0.1326, 0.1959, 0.7896], "charge": 0}, "method": {"name": "r²SCAN supercell, relaxed in a fixed cell", "program": "dft", "known_error": "In 25 pure metals the vacancy's energy was 0.3 eV from the measured one on average and up to 1.1 eV off, and five vacancies other than O's in compounds with a gap were 0.2 to 1.1 eV too low; no alloy or metallic compound was checked, and of magnetic compounds only two oxides, whose O vacancies were 0.3 and 0.9 eV too high."}, "notes": ["It is in a supercell of 132 atoms that repeats every 11.1 Å.", "In the compound the chemical potential of Y is at most its element's, and wherever it is lower, the vacancy costs less by as much.", "Only the neutral defect was calculated, though in a crystal with a gap a charged one may cost less.", "An element's sites are numbered in the order in which the structure lists them.", "The remaining notes are on the crystal's structure and ground state.", "In an intermetallic compound, boride, carbide or silicide of a transition metal, the gap in r²SCAN can be too wide as well as too narrow."], "structure": {"cell": {"a": 3.708, "b": 12.607, "c": 13.778, "beta": 98.74}, "sites": [["Y", "4e", 0.1247, 0.0392, 0.3817], ["Y", "4e", 0.1326, 0.1959, 0.7896], ["Y", "4e", 0.2642, 0.7373, 0.4924], ["Y", "4e", 0.3008, 0.015, 0.1077], ["C", "4e", 0.1674, 0.6405, 0.3243], ["C", "4e", 0.2084, 0.1169, 0.95], ["C", "4e", 0.2456, 0.1101, 0.5484], ["C", "4e", 0.3033, 0.6515, 0.243], ["C", "4e", 0.3749, 0.671, 0.1521], ["C", "4e", 0.4099, 0.5837, 0.7714], ["C", "4e", 0.4147, 0.1043, 0.6396]], "relaxed_in": "r²SCAN", "starting_structure": "a calculated one from the Materials Project"}, "values": {"formation_energy_with_its_atom_put_in_its_element_eV": 5.09, "the_same_with_no_atom_moved_eV": 7.27, "element_as": "hcp Y (space group P6_3/mmc, ferromagnetic in r²SCAN, unlike the real metal; the moments lower that metal by about 40 meV per Y atom)", "change_of_net_moment_muB": 0.9}, "ground_state": {"method": "r²SCAN", "program": "dft", "energy_above_hull_meV_per_atom": 0, "magnetic_order": "none"}, "notes_on_the_results": {"notes": ["Of the sites that DFT relaxed, the cheapest is Y2. In the unrelaxed cell, electrons or holes crowd the bands, for which our own rough estimate has taken 0.10 eV off. Without such corrections, relaxing gains 2.29 eV.", "Relaxing moves the nearest atoms: 8 C by between 0.88 Å inwards and 0.14 Å outwards. That counts only the distance from the site, and the whole move is up to 2.50 Å. The distances that shorten by 0.4 Å or more, to under 3.6 Å, are 1 C–C from 3.55 to 1.26 Å, 1 C–Y from 4.26 to 2.79 Å, 1 C–Y from 4.55 to 2.94 Å, 1 C–Y from 5.62 to 3.38 Å, 1 C–Y from 5.55 to 3.56 Å, 1 C–C from 3.71 to 3.16 Å and 1 more, which may include new bonds.", "The crystal's gap in r²SCAN is 0.84 eV, and the vacancy leaves 1.0 electrons in levels about 0.2 eV under the conduction band. In so small a cell, the vacancy's energy can lie 0.5 eV from a lone one's.", "A learned potential (PET-OMat) gave DFT its first guesses. It also pushed the atoms around this vacancy to look for other minima, and the lowest that it reached in that way led DFT to the form that counts. Such a search can miss a still lower one. Also relaxed: Y1, 1.23 eV higher (its largest move is C's 0.42 Å and its shortest new contact is C–Y at 3.14 Å); Y2 from its first guess, 1.25 eV higher (its largest move is C's 0.26 Å). Further sites were relaxed only with that potential, which can't rule out Y3 and Y4."]}, "run_times": {"this_property": ["The learned potential PET-OMat, relaxations of a supercell with a vacancy (131 atoms, 4 defect positions): 3.0 min on 16 vCPUs (Intel Xeon).", "r²SCAN relaxation in a fixed cell, 9 runs (6 k-points): from 75 s (131 atoms, 5 steps) to 3.4 min (131 atoms, spin-polarised, 5 steps) on 16 vCPUs, summing to 19 min.", "r²SCAN single point, 13 runs: from 15 s (44 atoms, 18 k-points) to 5.2 min (131 atoms, 24 k-points, spin-polarised) on 16 vCPUs, summing to 25 min.", "Together these used 12 vCPU-hours.", "Its runs, timed or not, include those on the perfect crystal, but not any shared ones behind its element's energy."]}}